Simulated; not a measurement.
{"formula": "InGa3O6", "space_group": "Cm", "property": "point defect", "of": {"defect": "interstitial Ga"}, "method": {"name": "DD-RSH-CAM supercell at one k-point, with the atoms held where r²SCAN left them after a search in PBEsol, and corrected for its size", "program": "VASP 6.6.1, with our DFT code for the band gap and the permittivities, and pydefect 0.10.1 for the correction", "known_error": "This sort of defect wasn't checked systematically, but donors' levels deeper than 0.1 eV were 0.4 eV from measured ones on average, and anion vacancies' 0.2 eV."}, "notes": ["Charges from +3 to +1 were calculated, in a supercell of 90 atoms whose images lie 9.5 Å apart. There, at one mean-value k-point, away from Γ, VASP relaxed five defect structures with PBEsol, and then, with r²SCAN, the best at each charge that the defect held. A relaxation stops, often at its first step in the second functional, once it is predicted to gain under 4 meV more in the first or 8 meV in the second, and that gain is counted. One that runs out of steps may have up to 50 meV left. The size correction (after Kumagai and Oba) uses a static permittivity of 10.1 to 19.0 by axis.", "Only its likeliest places were calculated, so a lower one may have been missed. Only the nearest neighbours are listed, so longer bonds may be left out.", "The remaining notes are on the crystal's structure and ground state.", "The gap of an oxide of Zn, Cd, In or tetravalent Sn in r²SCAN is often half the real one."], "caution": "Some of these results are doubtful; see the notes after them.", "values": {"host_band_gap_eV": 4.68, "stable_charges": [3, 2, 1, 0], "further_charges_may_be_stable": true, "transition_levels": [{"charges": "+3/+2", "above_valence_band_eV": 4.51, "below_conduction_band_eV": 0.17, "kind": "shallow donor"}, {"charges": "+2/+1", "above_valence_band_eV": 4.6, "below_conduction_band_eV": 0.08, "kind": "shallow donor"}, {"charges": "+1/0", "above_valence_band_eV": 4.66, "below_conduction_band_eV": 0.02, "kind": "shallow donor"}]}, "structure": {"cell": {"a": 11.506, "b": 3.174, "c": 6.763, "beta": 109.02}, "sites": [["In", "2a", 0, 0, 0], ["Ga", "2a", 0.2506, 0, 0.656], ["Ga", "2a", 0.4943, 0, 0.5226], ["Ga", "2a", 0.7876, 0, 0.2452], ["O", "2a", 0.3602, 0, 0.9164], ["O", "2a", 0.3065, 0, 0.4133], ["O", "2a", 0.6669, 0, 0.5822], ["O", "2a", 0.6329, 0, 0.074], ["O", "2a", 0.9572, 0, 0.291], ["O", "2a", 0.9924, 0, 0.6826]], "relaxed_in": "r²SCAN", "starting_structure": "a calculated one from the Alexandria database"}, "ground_state": {"method": "r²SCAN", "program": "our DFT code", "energy_above_hull_meV_per_atom": 96, "magnetic_order": "none"}, "notes_on_the_results": {"notes": ["The perfect crystal gains by a distortion that a defect or a carrier set off in another calculation, so it is probably unstable at 0 K, and these numbers are for the undistorted form.", "VASP then ran DD-RSH-CAM on two of the defect's structures and on the perfect cell, with the atoms held. Those are the states that were stable in r²SCAN or might become so, and the hybrid hasn't tested any other charge. The valence-band top is the perfect cell's highest level, moved by r²SCAN's step from its k-point to the true top, and the gap of 4.7 eV is DD-RSH-CAM's by our DFT code. DD-RSH-CAM's share of exact exchange falls from 100% at short range to 26% at long range, which is the inverse of the crystal's electronic permittivity, and is half way between at 0.3 Å.", "As the Fermi level rises through the gap, the defect's charge goes from +3 to +2, then +1, then 0. (+3/+2) is shallow: no deeper state of its electron was found, and a hydrogen-like model with a calculated band mass of 0.25 free-electron masses binds it by roughly 0.17 eV. (+2/+1) is shallow: no deeper state of its electron was found, and a hydrogen-like model with a calculated band mass of 0.25 free-electron masses binds it by roughly 0.077 eV. (+1/0) is shallow: no supercell had that charge, and a hydrogen-like model with a calculated band mass of 0.25 free-electron masses binds it by roughly 0.019 eV. No negative state was found to be stable in the gap.", "Counting from the valence-band top, the study from r²SCAN's energies, in HSE06's gap of 3.3 eV, has (+3/+2) shallow, about 0.17 eV from the conduction-band bottom by a hydrogen-like model; (+2/+1) shallow, about 0.077 eV from the conduction-band bottom by a hydrogen-like model; (+1/0) shallow, about 0.019 eV from the conduction-band bottom by a hydrogen-like model.", "At a charge of +3, it has 6 O at 1.93 to 2.12 Å, and one Ga atom has moved 0.9 Å away from it.", "In DD-RSH-CAM some of the charge is in a band at a charge of +2, so that state is left out.", "At a charge of +3 at least one starting structure didn't settle, or rearranged the whole cell, and is left out. No run was made at a charge of 0, so a deeper state there isn't ruled out. No run was made at a negative charge, since the search stops where PBEsol shows no level of the defect's own for more electrons, so such a state isn't ruled out.", "These further numbers aren't settled. A state at a charge of +2 isn't counted, since some of the charge is in a band. If it is counted, then by DD-RSH-CAM's own states, at +3 and +2, (+3/+2) lies 2.30 eV inside the conduction band. A level so far inside a band says little of the defect, since one of its two states is then far from the lowest at its charge. The energy of so spread an electron depends on the cell. At its one k-point, the perfect crystal's lowest empty level lies 0.84 eV above the conduction-band bottom, and the electron gains up to 0.45 eV by exchange with itself.", "A shallow level's depth isn't the hybrid's own, since the model takes its mass and permittivity from the study in r²SCAN. In our tests on nine oxides of Zn, Cd or main-group metals, DD-RSH-CAM's gap was always wider than the measured one, by 0.7 eV on average. So this gap may be too wide, and levels may lie nearer one edge or both than is given.", "The remaining notes are on the crystal's structure and ground state.", "The crystal's relaxation moved far from the starting structure."]}, "run_times": {"this_property": ["Our DFT code, r²SCAN DFPT permittivity and Born charges with their ground state (10 atoms, 135 k-points, further k-points of its own for the field's response): 26 s on 16 vCPUs (AMD EPYC).", "Our DFT code, RPA@r²SCAN dielectric matrix at one q-point with its ground state (10 atoms, 9 k-points, 1,048 empty bands, 150 eV screening cutoff): 21 s on 16 vCPUs (AMD EPYC).", "Our DFT code, DD-RSH-CAM single point (10 atoms, 96 k-points): 23 min on 16 vCPUs (AMD EPYC).", "Our DFT code, DD-RSH-CAM's screened stand-in single point with band energies (10 atoms, 96 k-points, bands at 3 k-points): 26 min on 16 vCPUs (AMD EPYC).", "Our DFT code, r²SCAN single point (10 atoms, 96 k-points): 8 s on 4 vCPUs (AMD EPYC).", "Our DFT code, HSE06 single point with band energies (10 atoms, 96 k-points, bands at 3 k-points): 15 min on 16 vCPUs (AMD EPYC).", "Our DFT code, r²SCAN single point with band energies (10 atoms, 225 k-points, bands at 4 k-points): 11 s on 4 vCPUs (AMD EPYC).", "Our DFT code, r²SCAN DFPT Γ-point phonons, permittivity and Born charges with their ground state (10 atoms, 135 k-points, further k-points of its own for the field's response): 41 s on 16 vCPUs (AMD EPYC).", "pydefect, finite-size charge corrections, 9 runs: 2 to 4 s each on 4 vCPUs, summing to 22 s.", "Its runs, timed or not, include those on the perfect crystal, and the semilocal search for the defect's structures."]}}